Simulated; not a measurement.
{"formula": "Zr6Sn2C", "space_group": "Fm-3m", "property": "electric field gradients and quadrupole couplings", "method": {"name": "r²SCAN", "program": "dft", "known_error": "In our tests on 74 crystals, 83 quadrupole couplings of various elements lay typically 10% from the measured ones, and within 25% four times in five, though small ones can be far off."}, "notes": ["The gradients are for atoms at rest. Vzz is the tensor's principal value of largest size. A coupling is the size of eQVzz/h, for the isotope's tabulated quadrupole moment Q (Stone, IAEA, INDC(NDS)-0833, 2021).", "Spin–orbit coupling is left out, which can move the gradients at and beside Sn. In our tests it moved some heavy elements' by next to nothing, and Bi's in Bi₂Se₃ by over half."], "values": {"sites": {"Zr": {"Vzz_1e21_V_per_m2": -18.5, "asymmetry": 0.0, "Vzz_axis": "along ⟨100⟩ (towards a neighbouring C)", "isotope": "91Zr", "quadrupole_coupling_size_MHz": 78.5, "highest_NQR_line_MHz": 23.6}, "Sn": {"Vzz_1e21_V_per_m2": 0.0}, "C": {"Vzz_1e21_V_per_m2": 0.0}}}, "structure": {"cell": {"a": 9.037}, "sites": [["Zr", "24e", 0.2535, 0, 0], ["Sn", "8c", 0.25, 0.25, 0.25], ["C", "4a", 0, 0, 0]], "relaxed_in": "r²SCAN", "starting_structure": "a calculated one from the Alexandria database"}, "ground_state": {"method": "r²SCAN", "program": "dft", "energy_above_hull_meV_per_atom": 95, "magnetic_order": "none"}, "notes_on_the_results": {"notes": ["Among the atoms of Zr, Vzz lies along 3 different directions."]}, "run_times": {"this_property": ["r²SCAN single point with electric field gradients, 2 runs (9 atoms): 9 s (1,024 k-points) and 14 s (13×13×13 k-mesh) on 4 vCPUs (AMD EPYC)."]}}